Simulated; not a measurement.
{"formula": "Y3IrPdAgIn3", "space_group": "P-6", "property": "relaxed structure and formation energy", "method": {"name": "r²SCAN", "program": "dft", "known_error": "On alloys and other crystals with few anions or none in our tests, it missed measured formation enthalpies by 0.05 eV per atom and volumes by 1.5% on average. Its competing phases and elements may have used one too. Put on one zero, their energies agreed within 0.13 meV per atom in nine of ten, but about one magnetic run in fifty ended in another state."}, "notes": ["A learned potential took the relaxation's first steps, and DFT finished it. No distortion of lower symmetry was looked for, except any that an order of spins or orbitals brings, so the crystal may be unstable against one.", "The values with spin–orbit coupling rest on a further run, with no atom moved. All the others leave it out.", "The hull is built from a list of measured and predicted phases of these elements, in the same method. Most of those were relaxed by a learned potential and then loosely by DFT, which in a few left the potential's cell as it was.", "In our tests the cohesive energies of 22 transition metals missed by 0.4 eV per atom on average, and a compound carries its elements' errors in proportion.", "The states at the Fermi level are averaged over about 0.1 eV.", "Our list of phases has no other structure of this formula, so none was compared."], "values": {"formation_energy_eV_per_atom": -0.757, "energy_above_hull_meV_per_atom": 0, "cohesive_energy_eV_per_atom": 4.5, "band_gap_eV": 0.0, "states_at_fermi_level_per_eV_per_atom": 0.54, "unenhanced_sommerfeld_coefficient_mJ_per_K2_per_mol_of_atoms": 1.26, "density_g_per_cm3": 8.52, "volume_Å3_per_atom": 22.05, "magnetic_order": "none", "formation_energy_with_spin_orbit_eV_per_atom": -0.756, "band_gap_with_spin_orbit_eV": 0.0, "states_at_fermi_level_with_spin_orbit_per_eV_per_atom": 0.51, "dimensions_of_bonding": 3, "is_polar": false, "nearest_neighbours_Å": {"Ag–In": 2.82, "Pd–In": 2.84, "Ir–In": 2.9, "Y–Ir": 2.93}, "neighbours": {"Y": "2 Ir at 2.93 Å, 2 Pd at 3.11 Å, 6 In (2 at 3.14, 2 at 3.35 and 2 at 3.42 Å) and 1 Ag at 3.18 Å", "Ir": "3 In at 2.90 Å and 6 Y at 2.93 Å", "Pd": "3 In at 2.84 Å and 6 Y at 3.11 Å", "Ag": "6 In at 2.82 Å and 3 Y at 3.18 Å", "In": "2 Ag at 2.82 Å, 1 Pd at 2.84 Å, 1 Ir at 2.90 Å and 6 Y (2 at 3.14, 2 at 3.35 and 2 at 3.42 Å)"}, "shortest_distances_of_other_pairs_Å": {"In–In": 3.62, "Y–Y": 3.8, "Ir–Ir": 3.8, "Pd–Pd": 3.8, "Ag–Ag": 3.8}, "lowest_mixture_of_other_formulas": [{"formula": "Y3Ir2PdIn3", "space_group": "P-62m", "share_of_atoms": 0.5, "formation_energy_eV_per_atom": -0.844, "structure_is_from": "OQMD"}, {"formula": "YAgIn", "space_group": "P-62m", "share_of_atoms": 0.25, "formation_energy_eV_per_atom": -0.513, "structure_is_by_analogy": true}, {"formula": "Y3Pd2AgIn3", "space_group": "P-62m", "share_of_atoms": 0.25, "formation_energy_eV_per_atom": -0.776, "structure_is_from": "OQMD"}], "energy_above_that_mixture_meV_per_atom": -13}, "structure": {"cell": {"a": 7.767, "c": 3.798}, "sites": [["Y", "3j", 0.0671, 0.3156, 0], ["Ir", "1b", 0, 0, 0.5], ["Pd", "1d", "1/3", "2/3", 0.5], ["Ag", "1e", "2/3", "1/3", 0], ["In", "3k", 0.4006, 0.3391, 0.5]], "relaxed_in": "r²SCAN", "before_relaxation": {"source": "a calculated one from the Open Quantum Materials Database", "space_group": "P-6", "cell": {"a": 7.838, "c": 3.796}, "sites": [["Y", "3j", 0.0667, 0.3154, 0], ["Ir", "1b", 0, 0, 0.5], ["Pd", "1d", "1/3", "2/3", 0.5], ["Ag", "1e", "2/3", "1/3", 0], ["In", "3k", 0.3998, 0.3395, 0.5]]}}, "notes_on_the_results": {"notes": ["The formation energy is relative to hcp Y (ferromagnetic in r²SCAN, unlike the real metal; the moments lower that metal by about 40 meV per Y atom), fcc Ir, fcc Pd (ferromagnetic in r²SCAN, unlike the real metal; the moments lower that metal by about 10 meV per Pd atom), fcc Ag and tetragonal In.", "No lower state came from starting with parallel or opposed spins."]}, "run_times": {"relaxation_and_ground_state": ["The learned potential PET-MAD, first guess at the structure, which DFT may not use (9 atoms): 15 s on 4 vCPUs (AMD EPYC).", "r²SCAN single point, 8 runs (9 atoms): from 13 s (225 k-points, light settings) to 35 s (225 k-points, spin-polarised, light settings) on 4 vCPUs, summing to 3.1 min.", "r²SCAN single point, 5 runs (spin-polarised, light settings): from 18 s (9 atoms, 225 k-points) to 50 s (18 atoms, 162 k-points) on 16 vCPUs (AMD EPYC), summing to 2.7 min.", "r²SCAN relaxation, 2 runs (9 atoms): 13 s (250 k-points, 5 steps) and 27 s (637 k-points, 6 steps) on 16 vCPUs (AMD EPYC).", "r²SCAN single point with band energies (9 atoms, 275 k-points, bands at 152 k-points): 11 s on 16 vCPUs (AMD EPYC).", "r²SCAN single point with density of states (9 atoms, 128 k-points, 1,024-point k-mesh for the density of states): 11 s on 16 vCPUs (AMD EPYC).", "r²SCAN+SOC single point with density of states (9 atoms, 128 k-points, 1,024-point k-mesh for the density of states): 42 s on 16 vCPUs (AMD EPYC).", "Together these used 85 vCPU-minutes."]}}